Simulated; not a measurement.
{"formula": "CuO", "space_group": "P4_2/mmc", "property": "the optical frequencies, with the atoms that move in each", "method": {"name": "lattice dynamics at Γ, starting from the crystal as relaxed in rev-vdW-DF2", "program": "VASP 6.6.1", "run_in": "rev-vdW-DF2", "as_run": ["VASP calculated the vibrations at Γ from displacements in rev-vdW-DF2, for the relaxed crystal."], "in_general": "The harmonic frequencies at the zone centre of the primitive cell are calculated in the ground state's own method and magnetic order, for a metal or an insulator. They leave out the longitudinal shift, anharmonicity and the rest of the zone, so they can't show that a crystal is stable. Against 15 or more crystals' measurements, r²SCAN's and HSE06's highest frequency was typically 2 or 3% off, more if soft. Our DFT code gives the force constants, or VASP the forces on displaced atoms, from which our own scripts take them. The scripts impose the crystal's symmetry and the acoustic sum rule, and find the modes."}, "notes": ["VASP calculated the vibrations at Γ from displacements in rev-vdW-DF2, for the relaxed crystal."], "values": {"lowest_optical_vibration_at_Γ_in_cm⁻¹": 172, "highest_vibration_at_Γ_without_the_longitudinal_shift_in_cm⁻¹": 525}, "structure": {"cell": {"a": 2.922, "c": 5.148}, "sites": [["Cu", "2c", 0, 0.5, 0], ["O", "2e", 0, 0, 0.25]], "relaxed_in": "rev-vdW-DF2", "starting_structure": "a measured one from the Crystallography Open Database"}, "notes_on_the_results": {"notes": ["Optical vibrations at Γ in cm⁻¹, each with the element that has the largest share of its kinetic energy: 172 (×2, 94% Cu), 288 (100% Cu), 299 (×2, 100% O), 464 (×2, 74% O), 499 (80% O), 525 (100% O).", "Each element's frequency in cm⁻¹, if one of its atoms moved in every primitive cell, all in step, with the other atoms held, as a root mean square over sites and directions: Cu 224 and O 403. That leaves out the forces between an atom and its own copies, the nearest 2.9 Å away, so an atom that moved alone could be far faster. The root mean square of all the frequencies at Γ, with the three acoustic ones as zero, is 326 cm⁻¹."]}, "run_times": {"this_calculation": ["VASP, rev-vdW-DF2 forces in one displaced cell for Γ phonons, 12 runs (4 atoms, 4,356 k-points): 4.0 to 35 min each on 16 vCPUs, summing to 2.2 h."]}}